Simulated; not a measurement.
{"formula": "Y2IrCuC", "space_group": "P4/mmm", "property": "electric field gradients and quadrupole couplings", "method": {"name": "r²SCAN", "program": "dft", "known_error": "These runs use's own PAW data, which differ from the ground state's."}, "notes": ["The gradients are for atoms at rest. Vzz is the tensor's principal value of largest size. A coupling is the size of eQVzz/h, for the isotope's tabulated quadrupole moment Q (Stone, IAEA, INDC(NDS)-0833, 2021).", "Spin–orbit coupling is left out, which can move the gradients at and beside Ir. In our tests it moved some heavy elements' by next to nothing, and Bi's in Bi₂Se₃ by over half."], "caution": "Some of these results are doubtful; see the notes after them.", "structure": {"cell": {"a": 4.954, "c": 3.823}, "sites": [["Y", "2e", 0, 0.5, 0.5], ["Ir", "1a", 0, 0, 0], ["Cu", "1c", 0.5, 0.5, 0], ["C", "1b", 0, 0, 0.5]], "relaxed_in": "r²SCAN", "starting_structure": "a calculated one from the Alexandria database"}, "values": {"sites": {"Y": {"Vzz_1e21_V_per_m2": -14.7, "asymmetry": 0.58}, "Ir": {"Vzz_1e21_V_per_m2": -66.7, "asymmetry": 0.0, "Vzz_axis": "along c (towards a neighbouring C)", "isotope": "191Ir", "quadrupole_coupling_size_MHz": 1315, "highest_NQR_line_MHz": 658}, "Cu": {"Vzz_1e21_V_per_m2": -0.83, "asymmetry": 0.0, "isotope": "63Cu", "quadrupole_coupling_size_MHz": 4.42, "highest_NQR_line_MHz": 2.21}, "C": {"Vzz_1e21_V_per_m2": -3.34, "asymmetry": 0.0}}}, "ground_state": {"method": "r²SCAN", "program": "dft", "energy_above_hull_meV_per_atom": 44, "magnetic_order": "none"}, "notes_on_the_results": {"notes": ["By Löwdin's projections in the DFT code, Ir's d orbitals hold 7.77 electrons, and dxy + dx²−y² − (dxz + dyz)/2 − dz² is +0.63, with z along the axis of Vzz. These counts move charge from anions to cations, so they compare only between sites with like neighbours, and to about 0.03 electron. A positive imbalance makes Vzz more positive, but uneven p orbitals, which aren't counted, often outweigh it.", "The gradient at Ir is less sure than the known error says.", "At Y, Cu and C, a coarser mesh of k-points may change the gradient by up to a quarter, or by 0.04 × 10²¹ V/m² where it is small."]}, "run_times": {"this_property": ["r²SCAN single point with electric field gradients (5 atoms, 4,312 k-points): 2.2 min on 4 vCPUs (Intel Xeon).", "r²SCAN single point with electric field gradients on a coarser k-mesh as a check (5 atoms, 1,944 k-points): 49 s on 4 vCPUs (Intel Xeon).", "r²SCAN single point (5 atoms, 882 k-points): 16 s on 4 vCPUs (Intel Xeon).", "Together these used 13 vCPU-minutes."]}}